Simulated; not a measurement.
{"formula": "SrCaSi", "space_group": "Pnma", "property": "point defect", "of": {"defect": "interstitial Si"}, "method": {"name": "HSE06 supercell at one k-point, with the atoms held where r²SCAN left them after a search in PBEsol, and corrected for its size", "program": "VASP 6.6.1, with our DFT code for the band gap and the permittivities, and pydefect 0.10.1 for the correction", "known_error": "This sort of defect wasn't checked systematically, but donors' levels deeper than 0.1 eV were 0.3 eV from measured ones on average, and anion vacancies' 0.5 eV."}, "notes": ["Charges from +4 to −2 were calculated, in a supercell of 48 atoms whose images lie 12.2 Å apart. There, at one mean-value k-point, away from Γ, VASP relaxed 27 defect structures with PBEsol, and then, with r²SCAN, the best at each charge that the defect held. A relaxation stops, often at its first step in the second functional, once it is predicted to gain under 4 meV more in the first or 8 meV in the second, and that gain is counted. One that runs out of steps may have up to 50 meV left. The size correction (after Kumagai and Oba) uses a static permittivity of 23 to 26 by axis.", "VASP then ran HSE06 on six of the defect's structures and on the perfect cell, with the atoms held. Those are the states that were stable in r²SCAN or might become so, and the hybrid hasn't tested any other charge. The valence-band top is the perfect cell's highest level, moved by r²SCAN's step from its k-point to the true top, and the gap of 0.9 eV is HSE06's by our DFT code.", "Each charge's spin was chosen at a k-point that splits degenerate levels, and in PBEsol unless another came close there, so a higher one may be the true one. Only its likeliest places were calculated, so a lower one may have been missed. Only the nearest neighbours are listed, so longer bonds may be left out."], "caution": "Some of these results are doubtful; see the notes after them.", "structure": {"cell": {"a": 8.098, "b": 4.933, "c": 9.097}, "sites": [["Sr", "4c", 0.0222, 0.25, 0.1794], ["Ca", "4c", 0.1475, 0.25, 0.5744], ["Si", "4c", 0.2681, 0.25, 0.895]], "relaxed_in": "r²SCAN", "starting_structure": "a measured one from the Crystallography Open Database"}, "values": {"host_band_gap_eV": 0.86, "stable_charges": [2, 1, 0], "transition_levels": [{"charges": "+2/+1", "above_valence_band_eV": 0.25, "below_conduction_band_eV": 0.6}, {"charges": "+1/0", "above_valence_band_eV": 0.67, "below_conduction_band_eV": 0.19}]}, "ground_state": {"method": "r²SCAN", "program": "our DFT code", "energy_above_hull_meV_per_atom": 0, "magnetic_order": "none"}, "notes_on_the_results": {"notes": ["As the Fermi level rises through the gap, the defect's charge goes from +2 to +1, then 0. (+2/+1) lies 0.25 eV above the valence-band top and 0.60 eV below the conduction-band bottom. (+1/0) lies 0.67 eV above the valence-band top and 0.19 eV below the conduction-band bottom. No negative state was found to be stable in the gap (though the crossing (0/−1) lies only 0.02 eV inside the conduction band).", "Counting from the valence-band top, the study from r²SCAN's energies, in the same gap, has (+2/+1) at 0.26 eV; (+1/0) at 0.69 eV; (0/−1) at 0.78 eV.", "At a charge of +2, it has 2 Si at 2.33 to 2.41 Å and 1 Ca at 2.83 Å. At a charge of +1, with one unpaired electron and 38% of the atoms' spin on one Si, it has 2 Si at 2.37 to 2.44 Å and 1 Ca at 2.83 Å. At a charge of 0, it has 2 Si at 2.40 to 2.48 Å, 2 Ca at 2.81 to 2.92 Å and 2 Sr at 2.90 Å.", "That near the valence-band top, and at so high a charge, (+2/+1) may not lie in the gap at all, given the error of the correction for the cell's size.", "The remaining notes are on the crystal's structure and ground state.", "At its size, the gap in r²SCAN is typically 20 to 40% too narrow, by our tests, and can be under half the real one."]}, "run_times": {"this_property": ["Our DFT code, r²SCAN single point (12 atoms, 45 k-points): 8 s on 4 vCPUs (AMD EPYC).", "Our DFT code, HSE06 single point with band energies (12 atoms, 54 k-points, bands at 3 k-points): 2.5 min on 16 vCPUs (AMD EPYC).", "Our DFT code, r²SCAN single point with band energies (12 atoms, 54 k-points, bands at 4 k-points): 9 s on 4 vCPUs (AMD EPYC).", "Our DFT code, r²SCAN DFPT Γ-point phonons, permittivity and Born charges with their ground state (12 atoms, 108 k-points, 500-point k-mesh for the density and further k-points of its own for the field's response): 2.3 min on 16 vCPUs (AMD EPYC).", "pydefect, finite-size charge corrections, 32 runs: 2 to 3 s each on 4 vCPUs (AMD EPYC), summing to 71 s.", "Its runs, timed or not, include those on the perfect crystal, and the semilocal search for the defect's structures."]}}